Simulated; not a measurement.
{"formula": "Mn4BiSb3", "space_group": "Pmm2", "property": "relaxed structure and formation energy", "method": {"name": "r²SCAN", "program": "dft", "known_error": "On magnetic metals in our tests, it missed measured formation enthalpies by 0.08 eV per atom and volumes by 2% on average. Its competing phases and elements may have used any of our builds. Put on one zero, their energies agreed within 0.13 meV per atom in nine of ten, but about one magnetic run in fifty ended in another state."}, "notes": ["A learned potential took the relaxation's first steps, and DFT finished it. No distortion of lower symmetry was looked for, except any that an order of spins or orbitals brings, so the crystal may be unstable against one.", "The values with spin–orbit coupling rest on a further run, with no atom moved and the spins started along c. All the others leave it out.", "The hull is built from a list of measured and predicted phases of these elements, in the same method. Most of those were relaxed by a learned potential and then loosely by DFT, which in a few left the potential's cell as it was.", "In our tests the cohesive energies of 22 transition metals missed by 0.4 eV per atom on average, and a compound carries its elements' errors in proportion.", "Without spin–orbit coupling, which lowers free atoms of Tl, Pb, Bi and Po, the cohesive energy is too high.", "The states at the Fermi level are averaged over about 0.1 eV.", "A label such as Mn1 counts that element's sites, in the structure's order.", "Our list of phases has no other structure of this formula, so none was compared.", "The relaxed crystal is itself among the listed phases, one from the Materials Project.", "r²SCAN can give a metal moments that are too large, or that the real one lacks, and can choose the wrong order.", "r²SCAN's large moments on Mn made several metals' volumes over 5% too large in our tests."], "values": {"formation_energy_eV_per_atom": -0.184, "energy_above_hull_meV_per_atom": 3, "cohesive_energy_eV_per_atom": 3.04, "band_gap_eV": 0.0, "states_at_fermi_level_per_eV_per_atom": 0.4, "unenhanced_sommerfeld_coefficient_mJ_per_K2_per_mol_of_atoms": 0.95, "density_g_per_cm3": 7.39, "volume_Å3_per_atom": 22.29, "magnetic_order": "ferromagnetic", "kind_of_order_is_decided_in_this_method": true, "net_moment_μB_per_formula_unit": 15.13, "formation_energy_with_spin_orbit_eV_per_atom": -0.176, "band_gap_with_spin_orbit_eV": 0.0, "states_at_fermi_level_with_spin_orbit_per_eV_per_atom": 0.4, "dimensions_of_bonding": 3, "is_polar": true, "nearest_neighbours_Å": {"Mn–Sb": 2.79, "Mn–Bi": 2.87}, "neighbours": {"Mn1": "5 Sb (1 at 2.79, 2 at 2.81 and 2 at 2.84 Å), 1 Bi at 2.87 Å and 2 Mn at 2.90 and 2.97 Å", "Mn2": "4 Sb (2 at 2.79, 1 at 2.81 and 1 at 2.85 Å), 2 Bi at 2.87 Å and 2 Mn at 2.89 and 2.98 Å", "Bi": "6 Mn at 2.87 Å [distorted trigonal prism]", "Sb1": "6 Mn at 2.79 Å [distorted trigonal prism]", "Sb2": "6 Mn at 2.81 Å [distorted trigonal prism]", "Sb3": "6 Mn (4 at 2.84 and 2 at 2.85 Å)"}, "shortest_distances_of_other_pairs_Å": {"Bi–Sb": 3.8, "Sb–Sb": 3.8}, "lowest_mixture_of_other_formulas": [{"formula": "MnSb", "space_group": "P6_3/mmc", "share_of_atoms": 0.75, "formation_energy_eV_per_atom": -0.235, "structure_is_from": "the Materials Project"}, {"formula": "MnBi", "space_group": "P6_3/mmc", "share_of_atoms": 0.25, "formation_energy_eV_per_atom": -0.045, "structure_is_from": "the Materials Project"}], "energy_above_that_mixture_meV_per_atom": 3}, "structure": {"cell": {"a": 4.191, "b": 5.869, "c": 7.251}, "sites": [["Mn", "2g", 0, 0.2533, 0], ["Mn", "2h", 0.5, 0.2541, 0.4863], ["Bi", "1a", 0, 0, 0.6607], ["Sb", "1b", 0, 0.5, 0.3288], ["Sb", "1c", 0.5, 0, 0.1586], ["Sb", "1d", 0.5, 0.5, 0.8253]], "relaxed_in": "r²SCAN", "before_relaxation": {"source": "a calculated one from the Materials Project", "space_group": "Pmm2", "cell": {"a": 4.164, "b": 5.663, "c": 7.188}, "sites": [["Mn", "2g", 0, 0.2533, 0], ["Mn", "2h", 0.5, 0.2556, 0.4851], ["Bi", "1a", 0, 0, 0.6597], ["Sb", "1b", 0, 0.5, 0.3275], ["Sb", "1c", 0.5, 0, 0.1582], ["Sb", "1d", 0.5, 0.5, 0.8254]]}}, "notes_on_the_results": {"notes": ["The formation energy is relative to antiferromagnetic δ-Mn (lower in r²SCAN than its usual form), rhombohedral Bi and rhombohedral Sb."]}, "run_times": {"relaxation_and_ground_state": ["The learned potential PET-OMat, first guess at the structure, which DFT may not use (8 atoms): 7 s on 4 vCPUs (Intel Xeon).", "r²SCAN single point (8 atoms, 48 k-points, spin-polarised): 18 s on 4 vCPUs (AMD EPYC).", "r²SCAN relaxation, 5 runs (spin-polarised): from 24 s (8 atoms, 224 k-points, 6 steps) to 33 s (16 atoms, 5×5×5 k-mesh, 5 steps) on 16 vCPUs (AMD EPYC), summing to 2.4 min.", "r²SCAN single point, 33 runs (spin-polarised): from 11 s (8 atoms, 240 k-points, light settings) to 22 s (16 atoms, 240 k-points) on 16 vCPUs (AMD EPYC), summing to 8.4 min.", "r²SCAN single point, 5 runs (8 atoms, spin-polarised, light settings): from 25 s (240 k-points) to 33 s (288 k-points) on 4 vCPUs (AMD EPYC), summing to 2.5 min.", "r²SCAN single point with band energies (8 atoms, 480 k-points, bands at 238 k-points, spin-polarised): 33 s on 16 vCPUs (AMD EPYC).", "r²SCAN single point with density of states (8 atoms, 96 k-points, 768-point k-mesh for the density of states, spin-polarised): 21 s on 16 vCPUs (AMD EPYC).", "r²SCAN+SOC single point with density of states (8 atoms, 96 k-points, 768-point k-mesh for the density of states): 42 s on 16 vCPUs (AMD EPYC).", "Together these used 3.5 vCPU-hours."]}}